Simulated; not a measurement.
{"formula": "YCoSn", "space_group": "P-62m", "property": "orbital make-up of the electronic states", "method": {"name": "r²SCAN, with Löwdin's projections of the states", "program": "our DFT code", "known_error": "In our tests on 61 crystals, our DFT code and VASP agreed within 0.05 eV on a centre and 1 point on a share nine times in ten, but another choice of orbitals often changes a share by 10 to 60% of itself, and typically moves a centre by 0.1 eV, or by 0.3 for an early metal's d and 0.7 for a metal's p."}, "notes": ["Our DFT code projects the states on free atoms' orbitals, made orthogonal by Löwdin's method, and our own script averages over energy, so counts and shares are approximate.", "A shell's centre is the mean energy of the middle 80% of its filled states, over all its element's atoms, and its marks are the means around their 10% and 90% points. Its count includes its share of the bonds, so a formally empty shell has one too.", "Energies are from the Fermi level, and states are counted down to −12 eV, or −17 for Y 4d, Sn 5s and Sn 5p. A shell may have gaps between its marks, so its centre is a mean and needn't be a level. Weight in a distant band can pull a mark far out, and the centre too.", "Densities of states are of both spins, and are converged to about 5%, except beside narrow peaks and in dips. Those at the Fermi level are averaged over about 0.1 eV, so beside a steep edge they take in its tail.", "The rest of the states lies in shells that aren't named, such as most elements' outer s, or in no orbital, as between the atoms. Most metals' empty p shells aren't projected on, so their neighbours' counts and shares take in part of that weight.", "The d shell of Y is wide enough to take in part of the neighbours' states, so its weight in the filled states and at the Fermi level can be too high.", "These states are calculated without spin–orbit coupling, which would split Sn 5p.", "The remaining notes are on the crystal's structure and ground state.", "r²SCAN puts the magnetic metals Cr, Fe and Co too low in energy beside many of their compounds, so one that has been made can seem unstable, most of all where that element is among its competing phases.", "r²SCAN can give a metal moments that are too large, or that the real one lacks, and can choose the wrong order."], "caution": "The crystal's structure or ground state is in some doubt; see the notes after the results.", "values": {"filled_shells": {"Y 4d": {"electrons_per_atom": 2.2, "centre_eV": -2.12, "lower_mark_eV": -5.9, "upper_mark_eV": -0.4}, "Co 3d": {"electrons_per_atom": 7.9, "centre_eV": -1.75, "lower_mark_eV": -3.1, "upper_mark_eV": -0.6}, "Sn 5s": {"electrons_per_atom": 1.3, "centre_eV": -7.7, "lower_mark_eV": -9.5, "upper_mark_eV": -4.1}, "Sn 5p": {"electrons_per_atom": 3.0, "centre_eV": -2.71, "lower_mark_eV": -5.4, "upper_mark_eV": -0.5}}, "states_at_the_fermi_level_per_eV_per_atom": 0.46, "mean_states_per_eV_per_atom_in_ranges_from_the_fermi_level": {"−1.5 to 0 eV": 1.27, "−0.3 to 0 eV": 0.6, "0 to 0.3 eV": 0.43, "0 to 1.5 eV": 0.56}, "shares_at_the_fermi_level_percent": {"Co 3d": 35, "Y 4d": 31, "Sn 5p": 22, "Sn 5s": 1, "the rest": 11}, "states_at_the_fermi_level_per_eV_per_atom_of_its_element": {"Y 4d": 0.43, "Co 3d": 0.49, "Sn 5s": 0.01, "Sn 5p": 0.3}}, "structure": {"cell": {"a": 7.308, "c": 3.929}, "sites": [["Y", "3f", 0.4006, 0, 0], ["Co", "1a", 0, 0, 0], ["Co", "2d", "1/3", "2/3", 0.5], ["Sn", "3g", 0.7468, 0, 0.5]], "relaxed_in": "r²SCAN", "starting_structure": "a calculated one from the Open Quantum Materials Database"}, "ground_state": {"method": "r²SCAN", "program": "our DFT code", "energy_above_hull_meV_per_atom": 133, "magnetic_order": "antiferromagnetic"}, "notes_on_the_results": {"notes": ["Within 1.5 eV of the Fermi level the density of states, per eV and atom and averaged over about 0.1 eV, is highest (1.86) at −1.25 eV. It stays above half of that from −2.73 to −0.38 eV, which reaches beyond those 1.5 eV. Within 1.5 eV of the Fermi level it is lowest (0.39) at +0.30 eV.", "The remaining notes are on the crystal's structure and ground state.", "Another structure of this formula, one from the Materials Project in space group Pnma, lies 67 meV per atom below the crystal.", "In its magnetic order, a distortion strains the crystal by up to 0.7% and shifts atoms by up to 0.04 Å, which is averaged out in the structure that is given."]}, "run_times": {"this_property": ["Our DFT code, r²SCAN single point with density of states (18 atoms, 135 k-points, 918-point k-mesh for the density of states, spin-polarised): 4.1 min on 16 vCPUs (AMD EPYC)."]}}